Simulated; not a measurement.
{"property": "core-level binding energies and their shifts (XPS)", "surface": "bare RuAl(110)", "species": "SiH(NMe2)3 (tris(dimethylamino)silane), after a reaction on the surface. It is split into C6H18N3Si (bonded to the surface's Ru) and H (bonded to the surface's Ru). Within the adsorbate 1 Si–H bond opened.", "structure_from": "r²SCAN+rVV10 in our DFT code relaxed it, after a search with a learned potential. That search was for the whole adsorbate and met this product on the way, so other products may lie lower, and the barrier to it wasn't calculated. In that functional it lies at -3.19 eV from the clean slab and the free adsorbate.", "series": ["Core levels of the products of the adsorption of the dimethylaminosilanes on bare RuAl(110), changing the number of amino groups", "Core levels of the products of the adsorption of SiH(NMe2)3 on bare silicides and aluminides, changing the compound"], "slab": "The slab was cut from the bulk crystal, with 4 atomic layers. The lowest 2 are held at the bulk's places. Here its cell has 32 Ru, 32 Al, Si, 19 H, 6 C and 3 N in all, on 1.00 nm², which makes 1.00 of the added species per nm².", "definition": "A binding energy is the energy that takes one electron out of that atom's core shell, with the other electrons relaxed and the nuclei held, as in the main line of an X-ray photoelectron spectrum (XPS). It counts from the Fermi level. For a shift from a gas, the clean face's work function is added. A shift is this line less the other, so that a positive one is a higher binding energy. Its initial-state part is the change in the depth of the shell's Kohn–Sham level without a hole, and its final-state part is the rest, which is negative where the hole is better screened. Satellites, multiplets and vibrations are left out.", "method": "Plane-wave PAW DFT in VASP 6.6.1, in r²SCAN, RPBE and PBEsol, all on that one structure, with a cutoff of 450 eV, real-space projectors, Gaussian smearing of 0.15 eV, a Γ-centred 3×3 mesh, and the Coulomb kernel cut off across the vacuum. The PAW files are Ru, Al_GW, Si_GW, H, C and N_GW. Each energy is the difference of two self-consistent total energies, with and without the hole (ΔSCF). The hole is spherical and has no spin, and the rest of the core is frozen. The runs have no spin. The electron goes to the Fermi level. Our own classical correction, for a charge and its mirror image with the calculated dipole, takes out the repulsion of the hole's periodic images. Charges are Bader's, from critic2, and count the hole's own. They're only a rough guide to a shift, since a hole makes its atom's basin swell, and the border between two atoms of one element moves easily. So a species' gain of Bader electrons overstates what the hole draws from the slab, most of all where its atom is bonded to the surface. A bond here is a distance within about 0.4 Å of the sum of two covalent radii. For H that is 0.3 Å, so a line's fragment may be named without an H that bridges to the surface.", "scale": "The calculation gives only differences, so each functional is made to match one measured line of each element, which no shift depends on: Si 2p3/2 at 107.1 eV in SiH4 gas (our estimate from the 107.3 eV that Ozaki et al., 2016 give for Si 2p, which we take for the doublet's centre); N 1s at 405.52 eV in NH3 gas (as given by Jana and Herbert, 2023); C 1s at 290.84 eV in CH4 gas (as given by Wang and Chong, 2025); Ru 3d5/2 at 280 eV from the Fermi level in ruthenium (as given by the X-Ray Data Booklet); Al 2p3/2 at 72.7 eV from the Fermi level in aluminium (as given by Preobrajenski et al., 2021).", "known_errors": "Our lab check was on faces of metals, clean and with atoms or small molecules. r²SCAN missed 19 measured shifts of the substrate's own top atoms by 0.07 eV on average, or 20% of their mean size (RPBE by 0.06 eV and PBEsol by 0.06 eV), and by 0.1 at most, and had the right sign in 15 of the 15 of 0.2 eV or more. It missed 34 binding energies by 0.20 eV on average, or 0.05% (RPBE by 0.26 eV and PBEsol by 0.27 eV), and by 0.7 at most. In a change of those from one species or surface to another it missed by 0.29 eV, or 23% of the changes' mean size. That met our own marks. It had no case like this one, with such a species on this sort of substrate, so these values' errors may be larger. The scale of Ru and Al is set in a metallic crystal, and carries over to other materials less well. On such scales r²SCAN's binding energies of gases were off from measurements by -0.1 to +0.1 eV for Sn, -1.2 to -0.3 eV for Ti, -1.1 to -0.3 eV for Cr, +0.3 to +0.4 eV for Fe and +0.2 to +0.9 eV for Co (at most 0.3%), and no other element was tested. A distance between such a line and another element's has that error too, and shifts between like compounds should be surer. On the molecules by which we chose the PAW files, r²SCAN's shifts differed on average from those of all-electron PySCF, whose whole core relaxes, by 0.18 eV for Si (7%; 6 molecules; 0.11 eV in the final-state part alone), 0.04 eV for N (1%; 8 molecules; 0.02 eV in the final-state part alone), 0.05 eV for C (1%; 10 molecules; 0.03 eV in the final-state part alone), 0.34 eV for Ru (5%; 3 molecules; 0.07 eV in the final-state part alone) and 0.15 eV for Al (6%; 6 molecules; 0.09 eV in the final-state part alone). In tests on Al, Cu or Ru, a line moved by 0.02 eV on average and 0.07 at most with the holes twice as far apart, at the same coverage (6 holes, in PBEsol); by 0.01 eV on average and 0.02 at most with a finer k-mesh (6 holes, in PBEsol); by 0.04 eV on average and 0.14 at most with a cutoff of 600 eV and exact projectors (6 holes, in r²SCAN). At the top of a tall species the holes' distance moved one by 0.11 eV. No thicker slab of a metal was tested. No shift of a surface species from a free molecule was checked against measurements, and such a one also has the error of the face's vacuum level. The lines are for this coverage, and include the field of the species in the other cells. In three PBEsol tests outside metals, a quarter of the coverage moved a line by 0.14 to 0.37 eV, or 14 to 27% of the species' change to the vacuum level. A line also depends on its structure: bonds 0.02 Å shorter moved one molecule's Hf 4f by 0.22 eV.", "substrate": {"about": "Its own lines are of a hole in a supercell of 128 atoms of the bulk crystal, at the slab's calculated lattice. The scales' crystals have lattices of their own, so even a pure metal's line can differ a little from the one that sets its scale.", "binding_energy_eV": {"Ru 3d5/2": {"r²SCAN": 278.67, "RPBE": 278.71, "PBEsol": 278.68}, "Al 2p3/2": {"r²SCAN": 71.62, "RPBE": 71.71, "PBEsol": 71.67}}, "clean_face's_work_function_eV": {"r²SCAN": 4.75, "RPBE": 4.58, "PBEsol": 4.8}, "work_function_with_the_species_in_r²SCAN_eV": 3.69}, "lines": [{"line": "Si 2p3/2", "atom": "Si1", "which_is": "Si in C6H18N3Si, bonded to 3 N, and to Ru of the surface", "atoms_like_it_with_itself": 1, "bond_lengths_ang": {"N": [1.74, 1.81, 1.86], "surface Ru": [2.35]}, "height_over_the_clean_face's_outermost_heavy_atom_ang": 2.3, "binding_energy_eV": {"r²SCAN": 100.46, "RPBE": 100.49, "PBEsol": 100.49}, "shifts": [{"from": "free SiH(NMe2)3's Si bonded to H and 3 N", "eV": {"r²SCAN": -0.95, "RPBE": -0.99, "PBEsol": -0.79}, "initial-state_part_in_r²SCAN_eV": 1.6, "final-state_part_in_r²SCAN_eV": -2.55}], "in_r²SCAN": {"bader_charge_without_and_with_the_hole_e": [2.33, 1.84], "species'_gain_of_bader_electrons_with_the_hole": 1.1, "correction_for_the_hole's_images_already_included_eV": -0.02}}, {"line": "N 1s", "atom": "N2", "which_is": "N in C6H18N3Si, bonded to 2 C and Si, and to Ru of the surface", "atoms_like_it_with_itself": 1, "bond_lengths_ang": {"C": [1.47, 1.48], "Si": [1.86], "surface Ru": [2.25]}, "height_over_the_clean_face's_outermost_heavy_atom_ang": 2.4, "binding_energy_eV": {"r²SCAN": 398.74, "RPBE": 398.8, "PBEsol": 398.95}, "shifts": [{"from": "free SiH(NMe2)3's N bonded to 2 C and Si", "eV": {"r²SCAN": -0.26, "RPBE": -0.32, "PBEsol": -0.16}, "initial-state_part_in_r²SCAN_eV": 2.29, "final-state_part_in_r²SCAN_eV": -2.55}], "in_r²SCAN": {"bader_charge_without_and_with_the_hole_e": [-1.4, -1.28], "species'_gain_of_bader_electrons_with_the_hole": 0.67, "correction_for_the_hole's_images_already_included_eV": -0.03}}, {"line": "C 1s", "atom": "C3", "which_is": "C in C6H18N3Si, bonded to 3 H and N", "atoms_like_it_with_itself": 6, "bond_lengths_ang": {"H": [1.09, 1.1, 1.1], "N": [1.45]}, "height_over_the_clean_face's_outermost_heavy_atom_ang": 4.9, "doubt": "With a hole in every cell the work function is under 2 eV, so the species probably draws too many electrons. In one such test, putting the holes twice as far apart cut those by 30%, and the line by 0.11 eV. The hole draws much of an electron from the slab, although it lies over 4 Å above the surface. That state may be weak in a spectrum, whose main line would then lie higher.", "binding_energy_eV": {"r²SCAN": 285.86, "RPBE": 285.91, "PBEsol": 285.85}, "shifts": [{"from": "free SiH(NMe2)3's C bonded to 3 H and N", "eV": {"r²SCAN": -0.53, "RPBE": -0.57, "PBEsol": -0.46}, "initial-state_part_in_r²SCAN_eV": 1.02, "final-state_part_in_r²SCAN_eV": -1.55}], "in_r²SCAN": {"bader_charge_without_and_with_the_hole_e": [0.39, -0.74], "species'_gain_of_bader_electrons_with_the_hole": 0.63, "range_of_the_like_atoms'_initial-state_shifts_from_this_one_eV": [-0.13, 0.5], "correction_for_the_hole's_images_already_included_eV": -0.24}}, {"line": "N 1s", "atom": "N4", "which_is": "N in C6H18N3Si, bonded to 2 C and Si", "atoms_like_it_with_itself": 1, "bond_lengths_ang": {"C": [1.44, 1.45], "Si": [1.74]}, "height_over_the_clean_face's_outermost_heavy_atom_ang": 3.5, "binding_energy_eV": {"r²SCAN": 398.15, "RPBE": 398.19, "PBEsol": 398.32}, "shifts": [{"from": "free SiH(NMe2)3's N bonded to 2 C and Si", "eV": {"r²SCAN": -0.86, "RPBE": -0.93, "PBEsol": -0.79}, "initial-state_part_in_r²SCAN_eV": 1.0, "final-state_part_in_r²SCAN_eV": -1.86}], "in_r²SCAN": {"bader_charge_without_and_with_the_hole_e": [-1.53, -1.31], "species'_gain_of_bader_electrons_with_the_hole": 0.66, "correction_for_the_hole's_images_already_included_eV": -0.11}}, {"line": "N 1s", "atom": "N5", "which_is": "N in C6H18N3Si, bonded to 2 C and Si", "atoms_like_it_with_itself": 1, "bond_lengths_ang": {"C": [1.42, 1.46], "Si": [1.81]}, "height_over_the_clean_face's_outermost_heavy_atom_ang": 3.1, "binding_energy_eV": {"r²SCAN": 398.13, "RPBE": 398.15, "PBEsol": 398.3}, "shifts": [{"from": "free SiH(NMe2)3's N bonded to 2 C and Si", "eV": {"r²SCAN": -0.87, "RPBE": -0.97, "PBEsol": -0.81}, "initial-state_part_in_r²SCAN_eV": 1.65, "final-state_part_in_r²SCAN_eV": -2.52}], "in_r²SCAN": {"bader_charge_without_and_with_the_hole_e": [-1.47, -1.32], "species'_gain_of_bader_electrons_with_the_hole": 0.68, "correction_for_the_hole's_images_already_included_eV": -0.04}}, {"line": "Ru 3d5/2", "atom": "Ru6", "which_is": "surface Ru bonded to H, 6 Al and 4 Ru, and to Si of the species", "atoms_like_it_with_itself": 1, "bond_lengths_ang": {"H": [1.75], "Al": [2.57, 2.58, 2.6, 2.61, 2.67, 2.71], "Ru": [2.95, 3.0, 3.06, 3.08], "species Si": [2.35]}, "height_over_the_clean_face's_outermost_heavy_atom_ang": 0.2, "binding_energy_eV": {"r²SCAN": 278.96, "RPBE": 278.99, "PBEsol": 278.94}, "shifts": [{"from": "the substrate's own line", "eV": {"r²SCAN": 0.3, "RPBE": 0.28, "PBEsol": 0.26}, "initial-state_part_in_r²SCAN_eV": 0.24, "final-state_part_in_r²SCAN_eV": 0.06}], "in_r²SCAN": {"bader_charge_without_and_with_the_hole_e": [-1.81, -1.71], "correction_for_the_hole's_images_already_included_eV": 0.0}}, {"line": "Ru 3d5/2", "atom": "Ru7", "which_is": "surface Ru bonded to H, 6 Al and 4 Ru", "atoms_like_it_with_itself": 1, "bond_lengths_ang": {"H": [1.86], "Al": [2.57, 2.58, 2.58, 2.59, 2.59, 2.62], "Ru": [2.95, 2.97, 3.02, 3.03]}, "height_over_the_clean_face's_outermost_heavy_atom_ang": 0.1, "binding_energy_eV": {"r²SCAN": 278.58, "RPBE": 278.61, "PBEsol": 278.59}, "shifts": [{"from": "the substrate's own line", "eV": {"r²SCAN": -0.09, "RPBE": -0.09, "PBEsol": -0.09}, "initial-state_part_in_r²SCAN_eV": 0.03, "final-state_part_in_r²SCAN_eV": -0.12}], "in_r²SCAN": {"bader_charge_without_and_with_the_hole_e": [-1.66, -1.51], "correction_for_the_hole's_images_already_included_eV": 0.0}}, {"line": "Ru 3d5/2", "atom": "Ru8", "which_is": "surface Ru bonded to 6 Al and 4 Ru, and to N of the species", "atoms_like_it_with_itself": 1, "bond_lengths_ang": {"Al": [2.56, 2.57, 2.59, 2.6, 2.69, 2.7], "Ru": [3.0, 3.01, 3.11, 3.12], "species N": [2.25]}, "height_over_the_clean_face's_outermost_heavy_atom_ang": 0.2, "binding_energy_eV": {"r²SCAN": 278.91, "RPBE": 278.92, "PBEsol": 278.91}, "shifts": [{"from": "the substrate's own line", "eV": {"r²SCAN": 0.25, "RPBE": 0.22, "PBEsol": 0.23}, "initial-state_part_in_r²SCAN_eV": 0.34, "final-state_part_in_r²SCAN_eV": -0.09}], "in_r²SCAN": {"bader_charge_without_and_with_the_hole_e": [-1.44, -1.31], "correction_for_the_hole's_images_already_included_eV": 0.0}}], "agreement_of_the_functionals": {"shifts_whose_sign_they_agree_on": 7, "shifts_whose_sign_they_disagree_on": 0, "other_shifts_within_0.1_eV_of_zero_in_one_or_more": 1, "their_mean_span": "0.10 eV, or 20% of the shifts' mean size"}, "clean_face's_top_atoms'_binding_energies_in_r²SCAN_eV": ["Ru bonded to 6 Al and 4 Ru, 0.0 Å deep: 278.53", "Ru bonded to 8 Al and 6 Ru, 2.1 Å deep: 278.81"], "structure": {"about": "In Å, with z along the outward normal. The atoms with lines are numbered, and the rest of the species and the slab's nearest atoms follow.", "cell_ang": [[11.907, 0.0, 0.0], [-5.954, 8.42, 0.0], [0.0, 0.0, 22.0]], "atoms": ["Si1 0.00 0.00 0.00", "N2 -1.85 -0.03 0.13", "C3 0.25 -0.93 2.59", "N4 0.48 -1.19 1.18", "N5 0.57 1.50 0.83", "Ru6 0.93 -0.12 -2.16", "Ru7 3.88 -0.12 -2.25", "Ru8 -2.06 -0.10 -2.11", "C 1.25 -2.39 1.00", "H 2.31 -2.26 1.30", "H 1.25 -2.72 -0.04", "H 0.83 -3.21 1.60", "H -0.34 -0.02 2.73", "H 1.19 -0.79 3.14", "H -0.29 -1.76 3.06", "C -2.38 -1.27 0.76", "C -2.57 1.08 0.78", "H -1.86 -2.15 0.39", "H -3.44 -1.36 0.51", "H -2.27 -1.22 1.85", "H -3.65 0.89 0.71", "H -2.38 2.02 0.28", "H -2.29 1.16 1.84", "C 1.96 1.44 1.28", "C 0.23 2.85 0.57", "H 2.30 0.41 1.35", "H 2.06 1.92 2.26", "H 2.63 1.97 0.58", "H 0.79 3.27 -0.36", "H -0.83 3.02 0.39", "H 0.56 3.51 1.38", "H 2.37 -0.51 -1.24", "Ru 0.91 4.09 -2.26", "Al -3.55 1.98 -2.34", "Al -0.56 1.97 -2.40", "Al 5.37 1.98 -2.31", "Al -0.56 -2.21 -2.33", "Al 2.41 2.00 -2.35", "Al 5.38 -2.22 -2.31", "Al 2.44 -0.12 -4.41", "Al 2.42 -2.26 -2.35", "Al -3.55 -2.21 -2.32", "Al 5.37 -0.12 -4.41", "Al -0.58 -0.12 -4.35", "Al -3.52 -0.12 -4.38", "Ru -5.04 4.07 -2.31", "Ru 6.84 -0.11 -2.34", "Ru 3.91 -2.23 -4.42", "Ru 3.90 2.00 -4.42", "Ru 0.92 -2.21 -4.40", "Ru 0.93 1.98 -4.41", "Ru -2.06 1.98 -4.42", "Ru -2.05 -2.22 -4.40", "Ru 3.90 -4.34 -2.35", "Ru 3.91 4.10 -2.33"]}, "run_times": ["the ground state of a slab in VASP, in PBEsol and then RPBE and then r²SCAN (93 atoms): 1,433 s on 16 vCPUs (AMD EPYC).", "a core hole of a slab in VASP, in PBEsol and then RPBE and then r²SCAN, 8 runs (93 atoms): 845 to 2,975 s each on 16 vCPUs (AMD EPYC, Intel Xeon)."]}